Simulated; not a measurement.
{"formula": "LiAcO(TeO3)", "space_group": "P2_1/m", "property": "orbital make-up of the electronic states", "method": {"name": "r²SCAN, with Löwdin's projections of the states", "program": "our DFT code", "known_error": "In our tests on 61 crystals, our DFT code and VASP agreed within 0.05 eV on a centre and 1 point on a share nine times in ten, but another choice of orbitals often changes a share by 10 to 60% of itself, and typically moves a centre by 0.1 eV, or by 0.3 for an early metal's d and 0.7 for a metal's p."}, "notes": ["Our DFT code projects the states on free atoms' orbitals, made orthogonal by Löwdin's method, and our own script averages over energy, so counts and shares are approximate.", "A shell's centre is the mean energy of the middle 80% of its filled states, over all its element's atoms, and its marks are the means around their 10% and 90% points. Its count includes its share of the bonds, so a formally empty shell has one too.", "What a shell has below the lowest energy that is counted, as in the 2s bands of N, O and F, is left out, so its count can be short.", "Energies are from the valence-band top, and states are counted down to −12 eV, or −17 for Te 5s. A shell may have gaps between its marks, so its centre is a mean and needn't be a level. Weight in a distant band can pull a mark far out, and the centre too.", "The shares of the highest filled and the lowest empty state are means over any states that are degenerate with them. Those within 0.3 eV can differ, since a flatter band nearby can outweigh that state.", "The rest of the states lies in shells that aren't named, such as most elements' outer s, or in no orbital, as between the atoms. Most metals' empty p shells aren't projected on, so their neighbours' counts and shares take in part of that weight.", "The d shell of Ac is wide enough to take in part of the neighbours' states, so its weight in the filled states can be too high.", "The f shell of Ac is empty in the free atom, so its count is mixed in from other states, and its weight in the filled states depends much on the projection.", "These states are calculated without spin–orbit coupling, which would split Te 5p.", "The remaining notes are on the crystal's structure and ground state.", "The gap in r²SCAN is typically 20 to 30% too narrow, by our tests."], "structure": {"cell": {"a": 5.731, "b": 5.69, "c": 7.195, "beta": 112.52}, "sites": [["Li", "2e", 0.1287, 0.25, 0.221], ["Ac", "2e", 0.7402, 0.25, 0.4717], ["Te", "2e", 0.5046, 0.25, 0.862], ["O", "2e", 0.1896, 0.25, 0.5353], ["O", "2e", 0.7738, 0.25, 0.1262], ["O", "4f", 0.3557, 0.5102, 0.2463]], "relaxed_in": "r²SCAN", "starting_structure": "a calculated one from the Alexandria database"}, "values": {"filled_shells": {"Ac 6d": {"electrons_per_atom": 1.1, "centre_eV": -2.76, "lower_mark_eV": -5.3, "upper_mark_eV": -1.1}, "Ac 5f": {"electrons_per_atom": 0.4, "centre_eV": -2.42, "lower_mark_eV": -6.2, "upper_mark_eV": -0.8}, "Te 5s": {"electrons_per_atom": 1.3, "centre_eV": -8.35, "lower_mark_eV": -10.3, "upper_mark_eV": -0.6}, "Te 5p": {"electrons_per_atom": 1.9, "centre_eV": -4.53, "lower_mark_eV": -5.6, "upper_mark_eV": -1.1}, "O 2p": {"electrons_per_atom": 4.9, "centre_eV": -2.41, "lower_mark_eV": -5.1, "upper_mark_eV": -0.7}}, "shares_within_0.3_eV_of_the_valence_band_top_percent": {"O 2p": 74, "Te 5p": 11, "Te 5s": 9, "Ac 6d": 1, "Ac 5f": 1, "the rest": 4}, "shares_within_0.3_eV_of_the_conduction_band_bottom_percent": {"Te 5p": 48, "O 2p": 31, "Ac 6d": 6, "Ac 5f": 1, "the rest": 14}, "shares_of_the_highest_filled_state_percent": {"O 2p": 75, "Te 5p": 11, "Te 5s": 10, "Ac 6d": 1, "the rest": 3}, "shares_of_the_lowest_empty_state_percent": {"Te 5p": 46, "O 2p": 34, "Ac 6d": 8, "the rest": 12}}, "ground_state": {"method": "r²SCAN", "program": "our DFT code", "energy_above_hull_meV_per_atom": 64, "magnetic_order": "none"}, "run_times": {"this_property": ["Our DFT code, r²SCAN single point with density of states (14 atoms, 100 k-points, 990-point k-mesh for the density of states): 57 s on 16 vCPUs (Intel Xeon)."]}}